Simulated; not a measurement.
{"formula": "ZnTa2O6", "space_group": "P4_2/mnm", "property": "point defect", "of": {"defect": "Li on Zn's site"}, "method": {"name": "DD-RSH-CAM supercell at one k-point, with the atoms held where r²SCAN left them after a search in PBEsol, and corrected for its size", "program": "VASP 6.6.1, with our DFT code for the band gap and the permittivities, and pydefect 0.10.1 for the correction", "known_error": "Four deep acceptors' levels were 0.4 to 1.2 eV deeper than measured."}, "notes": ["Charges from +1 to −1 were calculated, in a supercell of 72 atoms whose images lie 9.5 Å apart. There, at one mean-value k-point, away from Γ, VASP relaxed seven defect structures with PBEsol, and then, with r²SCAN, the best at each charge that the defect held. A relaxation stops, often at its first step in the second functional, once it is predicted to gain under 4 meV more in the first or 8 meV in the second, and that gain is counted. One that runs out of steps may have up to 50 meV left. The size correction (after Kumagai and Oba) uses a static permittivity of 38 to 40 by axis.", "This Li has no valence electron left to give once the defect's charge is −1, so at +1 the further holes are on the host's atoms, some of which may have formed a new bond. Only the nearest neighbours are listed, so longer bonds may be left out.", "The remaining notes are on the crystal's structure and ground state.", "In a wide-gap oxide of Ti, V, Nb, Ta, Mo or W, the gap in r²SCAN is typically 0 to 15% below the measured edge of absorption, by our tests."], "caution": "Some of these results are doubtful; see the notes after them.", "values": {"host_band_gap_eV": 5.46, "stable_charges": null, "transition_levels": [{"charges": "+1/0", "above_valence_band_eV": null, "below_conduction_band_eV": null}, {"charges": "0/-1", "above_valence_band_eV": null, "below_conduction_band_eV": null}]}, "structure": {"cell": {"a": 4.739, "c": 9.188}, "sites": [["Zn", "2a", 0, 0, 0], ["Ta", "4e", 0, 0, 0.332], ["O", "4f", 0.3109, 0.3109, 0], ["O", "8j", 0.2957, 0.2957, 0.323]], "relaxed_in": "r²SCAN", "starting_structure": "a calculated one from the Materials Cloud three-dimensional crystals database, as copied in the data set Massive Atomic Diversity"}, "ground_state": {"method": "r²SCAN", "program": "our DFT code", "energy_above_hull_meV_per_atom": 7, "magnetic_order": "none"}, "notes_on_the_results": {"notes": ["VASP then ran DD-RSH-CAM on three of the defect's structures and on the perfect cell, with the atoms held. Those are the states that were stable in r²SCAN or might become so, and the hybrid hasn't tested any other charge. The valence-band top is the perfect cell's highest level, moved by r²SCAN's step from its k-point to the true top, and the gap of 5.5 eV is DD-RSH-CAM's by our DFT code. These values leave out spin–orbit coupling, which narrows the ground state's gap by 0.02 eV. DD-RSH-CAM's share of exact exchange falls from 100% at short range to 20% at long range, which is the inverse of the crystal's electronic permittivity, and is half way between at 0.3 Å. Where a band edge is made of d levels whose shell isn't full, DD-RSH-CAM's gap can be far too wide: by 1 to 3 eV in the monoxides from MnO to NiO (Liu et al., 2020, J. Phys.: Condens. Matter 32, 015502). In our tests it is 0.7 eV too wide in TiO₂, whose shell is empty, and in LiCoO₂, whose cobalt has no moment, it is 6.5 eV where HSE06 gives 4.2.", "The study in r²SCAN has these doubts. A hole traps itself beside it by 0.43 eV, and in the perfect crystal by 0.40 eV, so the defect hardly binds it, and the energy and levels at a charge of 0 aren't counted. The hybrid ran only on its structures, so a level beside a charge of 0 isn't settled here either.", "As the Fermi level rises through the gap, the defect's charge seems to go from +1 to 0, then −1. (+1/0) isn't settled, and came out 0.76 eV above the valence-band top and 4.69 eV below the conduction-band bottom. (0/−1) isn't settled, and came out 1.33 eV above the valence-band top and 4.13 eV below the conduction-band bottom.", "Counting from the valence-band top, the study from r²SCAN's energies, in HSE06's gap of 4.5 eV, has (0/−1) at 0.43 eV. That puts (0/−1) 4.04 eV below HSE06's conduction-band bottom. That study's energy at a charge of 0 isn't plain r²SCAN's, whose self-interaction tends to spread a carrier. The trapped hole's energy is taken from its orbital, as calculated in the same structure without that carrier. Not all of that study's levels are settled.", "At a charge of −1, it has 6 O at 2.10 to 2.19 Å, where Zn had 6 O at 2.08 to 2.13 Å. At a charge of 0, with one unpaired electron and 72% of the atoms' spin on one O, it has 6 O at 2.10 to 2.20 Å, where Zn had 6 O at 2.08 to 2.13 Å. At a charge of +1, it has 5 O at 1.92 to 2.18 Å, where Zn had 6 O at 2.08 to 2.13 Å (of which 1 O is now 2.73 Å away).", "At a charge of 0, DD-RSH-CAM leaves a force of 1.3 eV/Å, net of any in the perfect cell, on an atom, so that state might gain up to some tenths of an eV by relaxing. With self-interaction taken out, the study in r²SCAN traps a hole 0.43 eV from the valence-band top, at a charge of 0. Methods can differ by half an eV or more on such a carrier, even on one structure.", "No starting structure put a second hole into the first one's distortion, so a state with two may lie lower than any here, which would deepen its level or add one.", "The remaining notes are on the crystal's structure and ground state.", "The crystal lies 7 meV per atom above another structure of this formula, a measured one (COD 2002311) in space group Pbcn."]}, "run_times": {"this_property": ["Our DFT code, r²SCAN DFPT permittivity and Born charges with their ground state (18 atoms, 75 k-points, further k-points of its own for the field's response): 8 s on 16 vCPUs (AMD EPYC).", "Our DFT code, RPA@r²SCAN dielectric matrix at one q-point with its ground state (18 atoms, 4 k-points, 861 empty bands, 150 eV screening cutoff): 20 s on 16 vCPUs (AMD EPYC).", "Our DFT code, DD-RSH-CAM single point (18 atoms, 32 k-points): 27 s on 16 vCPUs (AMD EPYC).", "Our DFT code, DD-RSH-CAM's screened stand-in single point with band energies (18 atoms, 32 k-points, bands at 1 k-point): 44 s on 16 vCPUs (AMD EPYC).", "Our DFT code, r²SCAN single point (18 atoms, 75 k-points): 10 s on 4 vCPUs (AMD EPYC).", "Our DFT code, HSE06 single point with band energies (18 atoms, 32 k-points, bands at 1 k-point): 25 s on 16 vCPUs (AMD EPYC).", "Our DFT code, r²SCAN single point with band energies (18 atoms, 108 k-points, bands at 4 k-points): 9 s on 4 vCPUs (AMD EPYC).", "Our DFT code, r²SCAN DFPT Γ-point phonons, permittivity and Born charges with their ground state (18 atoms, 75 k-points, further k-points of its own for the field's response): 22 s on 16 vCPUs (AMD EPYC).", "pydefect, finite-size charge corrections, 15 runs: 2 to 4 s each on 4 vCPUs (AMD EPYC), summing to 43 s.", "Its runs, timed or not, include those on the perfect crystal, and the semilocal search for the defect's structures."]}}